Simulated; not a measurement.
{"formula": "Li2ReCl6", "space_group": "R-3", "property": "magnetic ordering temperature, exchange couplings and magnons", "method": {"name": "r²SCAN+rVV10 fit to collinear orders' energies, with a classical Monte Carlo", "program": "The DFT code and UppASD 6.0.2", "known_error": "On insulators in our tests, it came within a quarter of the measured ordering temperature for 8 of 17, and was mostly too high."}, "notes": ["These values belong to the calculated collinear order, which may well not be the real one, and another order would have others.", "The couplings are from the energies of collinear orders, with the relaxed crystal held. 12 runs were made, in cells of up to 36 atoms. The k-meshes have 12 to 32 points.", "The model leaves out anisotropy, which can hold a collinear order against a small gain.", "The Curie–Weiss temperature is much rougher than an ordering temperature, and can have the wrong sign where couplings compete.", "A coupling's neighbours are the number of such pairs that an atom of its first site has, on average.", "With the same couplings, quantum spins S would have mean-field and Curie–Weiss temperatures (S + 1)/S times as large as these classical ones.", "The values leave out spin–orbit coupling.", "The remaining notes are on the crystal's structure and ground state.", "Without a U, the gap in r²SCAN+rVV10 of a compound with moments on an open d shell can be several times too narrow.", "With spin–orbit coupling a gap in r²SCAN+rVV10 is usually too narrow, so it needn't be nearer the real one than the gap without.", "The magnetic orders were compared without spin–orbit coupling, which is strong on Re, and can change which is lowest.", "r²SCAN+rVV10 can choose the wrong magnetic order, or give one to a crystal that really has none."], "caution": "Some of these results are doubtful; see the notes after them.", "values": {"neel_temperature_K": null, "mean_field_temperature_K": null, "curie_weiss_temperature_K": -44, "model_keeps_the_order": false, "magnon_bandwidth_meV": null, "mean_spins_with_what_they_induce_μB": {"Re": 3.0}, "chief_couplings": [{"pair": "Re–Re", "distance_Å": 6.19, "neighbours": 6, "spins": "67% opposed", "J_meV": -1.3}, {"pair": "Re–Re", "distance_Å": 6.77, "neighbours": 6, "spins": "67% opposed", "J_meV": -0.61}]}, "structure": {"cell": {"a": 6.192, "c": 17.248}, "sites": [["Li", "6c", 0, 0, 0.3322], ["Re", "3a", 0, 0, 0], ["Cl", "18f", 0.003, 0.3147, 0.0787]], "relaxed_in": "r²SCAN+rVV10", "starting_structure": "a calculated one, made by putting other elements into a structure from the Materials Project or the Crystallography Open Database and relaxing it with the learned potential PET-OMat"}, "ground_state": {"method": "r²SCAN+rVV10", "program": "dft", "energy_above_hull_meV_per_atom": 0, "magnetic_order": "antiferromagnetic"}, "notes_on_the_results": {"notes": ["They are fitted to E = −Σ J e·e over pairs of unit vectors, so a positive J favours parallel spins. There are 3 couplings, out to 9.2 Å, which take in those of longer bonds. Of the couplings, 1 is too small to tell from none, and taken as none. The fit misses the energies by 0.02 meV per spin, where those energies span 7.6 meV per spin.", "All of one atom's couplings add up to: Re +3.82 meV. In such a sum each counts as positive where it favours this order. In the model, parallel spins lie 7.6 meV per spin above this order, with the structure held.", "Cooled in UppASD, the model ends in a spiral or canted state, 0.19 meV per spin below this order. That gain is 8.9% of the cooled state's energy. In that state the Re–Re pairs at 6.19 Å that are parallel in this order have a mean cosine of −0.87, and the Re–Re pairs at 6.19 Å that are opposed in this order have a mean cosine of −0.26.", "In a classical Monte Carlo (UppASD) the cooled state orders at 5.3 K, against 16 K in mean field. Since that state isn't the collinear order that was calculated, neither of its temperatures is given as a value. In one direction its order has next to no stiffness, since its layers or chains are hardly coupled or since couplings cancel, and a lone layer or chain of such spins never quite orders. So the Monte Carlo's figure is only an estimate: the temperature at which the order spreads across the finite sample that was simulated, or across one of its layers. Whether and where the real crystal orders would depend on its anisotropy and on quantum fluctuations, which are left out."]}, "run_times": {"this_property": ["r²SCAN+rVV10 single point, 10 runs (spin-polarised): from 6 s (18 atoms, 24 k-points) to 17 s (36 atoms, 12 k-points) on 16 vCPUs, summing to 1.8 min.", "r²SCAN+rVV10 single point, 2 runs (18 atoms, 32 k-points, spin-polarised): 10 to 12 s each on 4 vCPUs (AMD EPYC).", "UppASD, classical Heisenberg Monte Carlo temperature scan with the model's ground state (2 spins and 12 couplings per cell, supercells of some thousands of spins): 16 s on 16 vCPUs (Intel Xeon).", "Together these used 35 vCPU-minutes."]}}